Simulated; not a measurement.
{"formula": "K2NiPd3F12", "space_group": "P1", "property": "orbital make-up of the electronic states", "method": {"name": "r²SCAN+U (U = 2.4 eV on Ni), with Löwdin's projections of the states", "program": "our DFT code", "known_error": "In our tests on eleven compounds of Cr to Ni, VASP's U, which acts on other orbitals than our DFT code's, gave the d states 1 to 9 points more of the valence edge, in one made the lowest empty state another band's, and moved the d states' centre up by up to 0.4 eV and the anion's p down by up to 0.6 in the five where those were compared, while another choice of orbitals often changes a share by 10 to 60% of itself."}, "notes": ["Our DFT code projects the states on free atoms' orbitals, made orthogonal by Löwdin's method, and our own script averages over energy, so counts and shares are approximate.", "A shell's centre is the mean energy of the middle 80% of its filled states, over all its element's atoms, and its marks are the means around their 10% and 90% points. Its count includes its share of the bonds, so a formally empty shell has one too.", "What a shell has below the lowest energy that is counted, as in the 2s bands of N, O and F, is left out, so its count can be short.", "Energies are from the valence-band top, and states are counted down to −12 eV, or −17 for K 3p. A shell may have gaps between its marks, so its centre is a mean and needn't be a level. Weight in a distant band can pull a mark far out, and the centre too.", "The U lowers the filled states of the shell that it acts on and raises the empty ones, so these figures depend on its size.", "The shares of the highest filled and the lowest empty state are means over any states that are degenerate with them. Those within 0.3 eV can differ, since a flatter band nearby can outweigh that state.", "The rest of the states lies in shells that aren't named, such as most elements' outer s, or in no orbital, as between the atoms. Most metals' empty p shells aren't projected on, so their neighbours' counts and shares take in part of that weight.", "The remaining notes are on the crystal's structure and ground state.", "r²SCAN+U can choose the wrong magnetic order, or give one to a crystal that really has none."], "caution": "The crystal's structure or ground state is in some doubt; see the notes after the results.", "structure": {"cell": {"a": 7.344, "b": 7.419, "c": 7.452, "alpha": 86.43, "beta": 60.62, "gamma": 61.1}, "sites": [["K", "1a", 0, 0, 0], ["K", "1a", 0.4574, 0.3357, 0.6618], ["Ni", "1a", 0.8701, 0.5316, 0.1922], ["Pd", "1a", 0.3701, 0.5319, 0.1923], ["Pd", "1a", 0.3736, 0.0292, 0.1902], ["Pd", "1a", 0.8703, 0.5302, 0.6895], ["F", "1a", 0.1195, 0.6119, 0.0882], ["F", "1a", 0.1281, 0.5994, 0.5296], ["F", "1a", 0.1316, 0.2263, 0.1164], ["F", "1a", 0.1429, 0.2151, 0.506], ["F", "1a", 0.2094, 0.8695, 0.262], ["F", "1a", 0.5337, 0.1928, 0.1108], ["F", "1a", 0.6006, 0.8459, 0.8747], ["F", "1a", 0.6214, 0.4521, 0.8533], ["F", "1a", 0.6262, 0.835, 0.252], ["F", "1a", 0.6437, 0.4277, 0.2734], ["F", "1a", 0.7519, 0.5966, 0.4971], ["F", "1a", 0.9865, 0.4545, 0.8852]], "relaxed_in": "r²SCAN+U (U = 2.4 eV on Ni)", "starting_structure": "a calculated one from the Alexandria database"}, "values": {"filled_shells": {"K 3p": {"electrons_per_atom": 6.0, "centre_eV": -12.61, "lower_mark_eV": -12.7, "upper_mark_eV": -12.6}, "Ni 3d": {"electrons_per_atom": 8.1, "centre_eV": -3.15, "lower_mark_eV": -6.1, "upper_mark_eV": -1.7}, "Pd 4d": {"electrons_per_atom": 8.0, "centre_eV": -2.97, "lower_mark_eV": -6.5, "upper_mark_eV": -1.0}, "F 2p": {"electrons_per_atom": 5.6, "centre_eV": -4.45, "lower_mark_eV": -6.5, "upper_mark_eV": -2.2}}, "shares_within_0.3_eV_of_the_valence_band_top_percent": {"Pd 4d": 55, "F 2p": 39, "Ni 3d": 1, "the rest": 5}, "shares_within_0.3_eV_of_the_conduction_band_bottom_percent": {"Pd 4d": 58, "F 2p": 35, "Ni 3d": 1, "the rest": 5}, "shares_of_the_highest_filled_state_percent": {"Pd 4d": 53, "F 2p": 43, "the rest": 4}, "shares_of_the_lowest_empty_state_percent": {"Pd 4d": 64, "F 2p": 30, "the rest": 6}}, "ground_state": {"method": "r²SCAN+U", "program": "our DFT code", "energy_above_hull_meV_per_atom": 59, "magnetic_order": "ferrimagnetic"}, "notes_on_the_results": {"notes": ["The highest energy at which K 3p holds most of the states is −12.51 eV, and the next band begins 4.65 eV above that.", "The remaining notes are on the crystal's structure and ground state.", "The crystal's structure is within 0.1 Å of space group C2.", "The crystal's relaxation began in space group R-3m with 18 atoms in the primitive cell, and didn't keep that symmetry.", "Against the structure on which the magnetic orders were first compared, the lowest one's relaxation shifts atoms by up to 1.02 Å.", "The crystal has moments on Pd, which has no U, and in our tests on such compounds the gap in r²SCAN+U was typically a third of HSE06's."]}, "run_times": {"this_property": ["Our DFT code, r²SCAN+U single point with density of states (36 atoms, 48 k-points, 336-point k-mesh for the density of states, spin-polarised): 24 min on 16 vCPUs (Intel Xeon)."]}}